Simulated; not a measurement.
{"formula": "RbLiGeF6", "space_group": "P312", "property": "effective masses", "method": {"name": "r²SCAN without spin–orbit coupling or phonons, as the bare bands' conductivity masses, averaged over each edge's carriers at 300 K", "program": "The DFT code and BoltzTraP2 26.3.1", "known_error": "We have no test on bands as narrow as its holes', whose masses depend strongly on the functional, and whose real carriers often hop as small polarons, while in our tests the electrons' masses of 12 semiconductors were 8% off HSE06's."}, "notes": ["A carrier's mass is the harmonic mean over directions.", "The distance to the next band is the least at one k-point, among the states within 0.1 eV of the edge.", "Coordinates of k are in the reciprocal axes of the conventional cell.", "The remaining notes are on the crystal's structure and ground state.", "The gap of a halide in r²SCAN is typically 25 to 35% too narrow, by our tests."], "structure": {"cell": {"a": 5.131, "c": 6.08}, "sites": [["Rb", "1a", 0, 0, 0], ["Li", "1d", "1/3", "2/3", 0.5], ["Ge", "1f", "2/3", "1/3", 0.5], ["F", "6l", 0.3921, 0.0325, 0.6701]], "relaxed_in": "r²SCAN", "starting_structure": "a calculated one from the Alexandria database"}, "values": {"electron_mass_mₑ": 0.68, "electron_masses_by_direction_mₑ": {"in the ab plane": 0.68, "along c": 0.67}, "electron_density_of_states_mass_mₑ": 0.67, "effective_density_of_conduction_states_at_300_K_per_cm3": 1.4e+19, "conduction_bottom_at": "Γ", "distance_to_the_next_conduction_band_eV": 2.68, "hole_mass_mₑ": 36, "hole_masses_by_direction_mₑ": {"in the ab plane": 41, "along c": 28}, "hole_density_of_states_mass_mₑ": 38, "effective_density_of_valence_states_at_300_K_per_cm3": 5.8e+21, "valence_top_at": "near k = (0.35, 0.31, 0.4)", "distance_to_the_next_valence_band_eV": 0.0}, "ground_state": {"method": "r²SCAN", "program": "dft", "energy_above_hull_meV_per_atom": 14, "magnetic_order": "none"}, "run_times": {"this_property": ["r²SCAN single point with band energies, 4 runs (9 atoms, 81 k-points): from 9 s (bands at 1 k-point) to 16 s (bands at 86 k-points) on 4 vCPUs (Intel Xeon), summing to 47 s.", "r²SCAN single point with band energies, 2 runs (9 atoms, 81 k-points, bands at 320 k-points): 11 to 15 s each on 16 vCPUs (Intel Xeon).", "BoltzTraP2, band interpolation and Boltzmann transport (9 atoms, 6 bands, 130 irreducible k-points): 6 s on 4 vCPUs (Intel Xeon).", "Together these used 10 vCPU-minutes."]}}